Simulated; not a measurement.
{"formula": "AuSbO4", "space_group": "Cc", "property": "lattice thermal conductivity", "of": {"temperature_K": 300}, "method": {"name": "the phonons' Boltzmann equation with three-phonon, four-phonon and isotope scattering, and wave-like tunnelling between branches, on forces from r²SCAN", "program": "The DFT code, phono3py 4.13 and FourPhonon 1.3, with our own scripts for the force constants", "known_error": "In our test of r²SCAN near 300 K on 44 crystals that are bonded in three dimensions, it lay typically 13% above single crystals' measured values and 50% above polycrystals', and one in ten was off by a factor of 2."}, "notes": ["The crystal is taken as perfectly ordered, and any mixing of its elements on one kind of site, as in a solid solution, would usually lower the conductivity, and greatly if their masses differ widely.", "The conductivity is a mean over directions, for the perfect lattice as it is at 0 K, whether or not that survives to this temperature.", "The force constants were fitted to the forces in 142 randomly displaced supercells, with Born charges found by perturbation theory with r²SCAN.", "The strongest bonds set the cubic forces' share, which says little of a loosely held atom.", "The carriers' medians are weighted by the heat that each mode carries, and that of the free path needn't be the product of the other two. These medians follow whichever modes still carry the heat, so more scattering can raise them.", "Branches are counted from the lowest at each wavevector.", "The phonons' mesh has 630 wavevectors, and a listed mode's share of the heat is that of all its equivalent wavevectors together. The modes nearest Γ also stand for the longer waves that the mesh misses, so their shares, and those of the lowest frequencies, depend on the mesh. The four-phonon rates are sampled at random, so the lifetime and share of a mode that is scattered mostly that way can be far off.", "Tunnelling between branches is in the conductivity, and is left out of the shares of the heat and of the medians.", "An element's sites are numbered in the order in which the structure lists them.", "Wavevectors q are in the reciprocal axes of the conventional cell.", "The values leave out spin–orbit coupling.", "The remaining notes are on the crystal's structure and ground state.", "With spin–orbit coupling a gap in r²SCAN is usually too narrow, so it needn't be nearer the real one than the gap without."], "caution": "The crystal's structure or ground state is in some doubt; see the notes after the results.", "values": {"conductivity_W_per_m_K": 9.4, "conductivity_by_axis_W_per_m_K": {"a": 8.6, "b": 7.0, "c": 14}, "principal_conductivities_W_per_m_K": [7.0, 7.4, 14], "isotopically_pure_conductivity_W_per_m_K": 9.4, "conductivity_in_100_nm_grains_W_per_m_K": 5.7, "conductivity_by_axis_within_one_100_nm_grain_W_per_m_K": {"a": 5.1, "b": 4.2, "c": 8.4}, "frequency_below_which_heat_is_carried_in_100_nm_grains_cm-1": {"50%": 77, "90%": 171}, "percent_of_heat_by_the_lowest_three_branches_in_100_nm_grains": 74, "lattice_thermal_diffusivity_mm2_per_s": 3.6, "isochoric_heat_capacity_MJ_per_m3_K": 2.59, "heat_carriers": {"median_free_path_nm": 51, "median_speed_km_per_s": 2.8, "median_lifetime_ps": 18, "percent_of_heat_capacity_that_carries_half_the_heat": 1.1}, "frequency_below_which_heat_is_carried_cm-1": {"50%": 60, "90%": 132}, "percent_of_heat_by_frequency_cm-1": {"0 to 40": 26, "40 to 60": 23, "60 to 80": 21, "80 to 100": 13, "100 to 120": 6, "120 to 140": 3, "140 to 160": 2, "160 to 180": 1, "180 to 200": 1, "over 200": 4}, "percent_of_heat_by_branch": {"1": 36, "2": 28, "3": 19, "4": 2, "5": 3, "6": 2, "7 to 36": 10}, "modes_that_carry_the_most_heat": [{"branch": 3, "at": "q = (0, 0, 1/9)", "equivalent_wavevectors": 2, "frequency_cm-1": 42, "speed_km_per_s": 5.5, "lifetime_ps": 55, "percent_of_heat": 2.9}, {"branch": 1, "at": "q = (0, 1/5, 0)", "equivalent_wavevectors": 2, "frequency_cm-1": 21, "speed_km_per_s": 2.8, "lifetime_ps": 180, "percent_of_heat": 2.7}, {"branch": 3, "at": "q = (1/7, 0, −1/9)", "equivalent_wavevectors": 2, "frequency_cm-1": 48, "speed_km_per_s": 5.8, "lifetime_ps": 42, "percent_of_heat": 2.6}, {"branch": 2, "at": "q = (1/7, 0, −1/9)", "equivalent_wavevectors": 2, "frequency_cm-1": 26, "speed_km_per_s": 3.4, "lifetime_ps": 110, "percent_of_heat": 2.3}, {"branch": 1, "at": "q = (0, 0, 1/9)", "equivalent_wavevectors": 2, "frequency_cm-1": 21, "speed_km_per_s": 3.0, "lifetime_ps": 130, "percent_of_heat": 2.0}, {"branch": 1, "at": "q = (1/7, 0, 0)", "equivalent_wavevectors": 2, "frequency_cm-1": 22, "speed_km_per_s": 2.7, "lifetime_ps": 140, "percent_of_heat": 1.9}, {"branch": 2, "at": "q = (0, 1/5, 1/9)", "equivalent_wavevectors": 4, "frequency_cm-1": 31, "speed_km_per_s": 2.8, "lifetime_ps": 67, "percent_of_heat": 1.7}, {"branch": 3, "at": "q = (1/7, 1/5, −1/9)", "equivalent_wavevectors": 4, "frequency_cm-1": 60, "speed_km_per_s": 5.3, "lifetime_ps": 18, "percent_of_heat": 1.5}], "heat_capacity_weighted_anharmonic_linewidth_percent_of_frequency": 1.6, "cubic_forces_at_classical_thermal_displacements_percent_of_harmonic": 14, "four_phonon_percent_of_heat_carrying_phonons_scattering": 17, "tunnelling_percent_of_conductivity": 2}, "structure": {"cell": {"a": 6.79, "b": 8.841, "c": 5.526, "beta": 118.63}, "sites": [["Au", "4a", 0, 0.1133, 0], ["Sb", "4a", 0.022, 0.3668, 0.5155], ["O", "4a", 0.1416, 0.2375, 0.3344], ["O", "4a", 0.192, 0.2169, 0.8453], ["O", "4a", 0.3258, 0.4813, 0.6613], ["O", "4a", 0.4198, 0.0227, 0.2314]], "relaxed_in": "r²SCAN", "starting_structure": "a calculated one from the Alexandria database"}, "ground_state": {"method": "r²SCAN", "program": "dft", "energy_above_hull_meV_per_atom": 78, "magnetic_order": "none"}, "notes_on_the_results": {"notes": ["The direction of the lowest principal value lies along b.", "The conductivity would be 22% higher without four-phonon scattering, and 1% lower in the relaxation-time approximation.", "Our own correction for the longest sound waves, which phono3py's mesh samples poorly, gives 14% of the conductivity.", "The grains' walls are taken to scatter every phonon. The conductivity in grains includes 0.24 W/(m K) of tunnelling, which was calculated again with the walls' scattering added to the modes' widths. The values by axis within one grain include tunnelling.", "By the fitted force constants, the lowest optical mode at Γ is 92 cm⁻¹, with 47% of its kinetic energy on Au, 38% on O (25% on O1) and 16% on Sb; and the lowest mode of the waves that double the cell, at q = (1/2, 1/2, 0), is 59 cm⁻¹, with 46% of its kinetic energy on Au, 29% on Sb and 25% on O (10% on O4). A mode can be low because its atoms are heavy, so these shares needn't show which atom is held most loosely.", "A separate calculation of its harmonic spectrum, by frozen waves, found no imaginary mode at its own wavevectors.", "The remaining notes are on the crystal's structure and ground state.", "Another structure of this formula, one from Alexandria in space group Cmmm, lies 35 meV per atom below the crystal.", "In our tests on compounds of Rh, Ir, Pd, Pt or Au with oxygen or a halogen, so narrow a gap in r²SCAN was typically 45 to 65% narrower than HSE06's, which may itself be too wide."]}, "run_times": {"this_property": ["Drawing of randomly displaced supercells: 2 s on 4 vCPUs (AMD EPYC).", "r²SCAN single point, 102 runs: from 4 s (48 atoms, 12 k-points) to 32 s (60 atoms, 36 k-points) on 16 vCPUs, summing to 24 min.", "r²SCAN single point, 44 runs: from 19 s to 62 s (both of those: 36 atoms, 12 k-points) on 4 vCPUs (Intel Xeon), summing to 24 min.", "r²SCAN DFPT permittivity and Born charges with their ground state (12 atoms, 180 k-points, further k-points of its own for the field's response): 50 s on 16 vCPUs (Intel Xeon).", "phono3py and FourPhonon, phonon Boltzmann transport with three-phonon scattering and randomly sampled four-phonon processes, after a fit of force constants to given forces (12 atoms, 630 three-phonon q-points): 7.9 min on 16 vCPUs (AMD EPYC).", "Together these used 10 vCPU-hours."]}}